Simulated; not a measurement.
{"formula": "CaY", "space_group": "P3m1", "property": "magnetic ground state among collinear orders", "method": {"name": "r²SCAN", "program": "dft", "known_error": "On metals with no moment on V to Ni or in an f shell in our tests, it told rightly whether a magnet has a net moment or is an antiferromagnet in 4 of 7, gave moments to 7 of 18 that have no magnetic order, and made weak magnets' moments several times too large. Its competing phases and elements may have used any of our builds. Put on one zero, their energies agreed within 0.13 meV per atom in nine of ten, but about one magnetic run in fifty ended in another state."}, "notes": ["The moments are spins alone, and a site's is that within a sphere whose radius is about 0.4 of its atom's shortest bond.", "A label such as Ca2 counts that element's sites, in the structure's order.", "r²SCAN can give a metal moments that are too large, or that the real one lacks, and can choose the wrong order."], "caution": "Some of these results are doubtful; see the notes after them.", "structure": {"cell": {"a": 3.738, "c": 12.494}, "sites": [["Ca", "1a", 0, 0, 0], ["Ca", "1b", "1/3", "2/3", 0.2687], ["Y", "1a", 0, 0, 0.5237], ["Y", "1c", "2/3", "1/3", 0.7485]], "relaxed_in": "r²SCAN", "starting_structure": "a calculated one from the Alexandria database"}, "values": {"magnetic_order": "antiferromagnetic", "kind_of_order_is_decided_in_this_method": false, "net_moment_μB_per_formula_unit": 0.0, "site_moments_μB": {"Ca2": [0.05, -0.05], "Y1": [0.47, -0.47], "Y2": [0.36, -0.36]}, "list_of_orders": [{"order": "parallel spins (0.4 μB on only half of the Y)", "energy_meV_per_magnetic_atom": -5.7}, {"order": "the ground state's order (spins opposed in none of the Y1–Y2 pairs at 6.38 Å and all at 9.83 Å)", "energy_meV_per_magnetic_atom": -1.4}, {"order": "parallel spins", "energy_meV_per_magnetic_atom": 0}, {"order": "another order (0.4 μB on only half of the Y)", "energy_meV_per_magnetic_atom": 2.3}]}, "ground_state": {"method": "r²SCAN", "program": "dft", "energy_above_hull_meV_per_atom": 58}, "notes_on_the_results": {"notes": ["By their coarse meshes of k-points, the list's energies can be several meV off.", "Another structure of this formula, one from Alexandria in space group R-3m, lies 13 meV per atom below the crystal.", "The magnetic order is undecided, since the lowest states are too close to rank with confidence. One of them has a net moment of 0.7 μB per formula unit, and the values are for another. Spins are parallel out to 9.89 Å, and opposed in all of the Y1–Y2 pairs at 9.92 Å and in all at 10.60 Å. The spins form (001) layers 2.8 to 9.7 Å apart, two up and two down.", "This is the lowest state found from ten collinear starts. The list's distances and energies, per Y, are from rougher runs with fewer k-points, on the structure relaxed from parallel spins. With the two compared states relaxed and with the full k-points, this state lies 2.4 meV per Y below the state that is the list's zero. The list leaves out further states, from +20 up."]}}